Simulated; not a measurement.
{"formula": "Sc5Pt2Ga5", "space_group": "C2/m", "property": "Bader charges", "method": {"name": "r²SCAN, with Bader's analysis of the density", "program": "our DFT code", "known_error": "In our tests on over 100 crystals, our DFT code's and VASP's mean charges of an element differed by 0.01 e in the median, and by about 0.3 e at most, in perchlorates, where our DFT code's match a calculation with all the electrons."}, "notes": ["Sites are numbered by element in the order of the structure's list, and are given only where an element's atoms differ by 0.05 e or more.", "A Bader charge is not an oxidation state: in a salt it's usually smaller, and in an alloy it also counts how the atoms share the space.", "Our own script averages the atoms' charges, and gives any maximum of the density on a bond between two like atoms of a non-metal or metalloid to those atoms.", "Electrons between the atoms, as in an electride, count as an atom's unless the density has a maximum there.", "The values leave out spin–orbit coupling."], "values": {"mean_charges_e": {"Sc": 1.51, "Pt": -1.87, "Ga": -0.76}, "charges_of_unlike_sites_e": {"Sc1": 1.53, "Sc2": 1.58, "Sc3": 1.43, "Ga1": -0.85, "Ga2": -0.58, "Ga3": -0.9}, "mean_basin_volumes_Å3": {"Sc": 11.9, "Pt": 26.1, "Ga": 21.8}}, "structure": {"cell": {"a": 14.435, "b": 4.289, "c": 9.037, "beta": 127.87}, "sites": [["Sc", "2a", 0, 0, 0], ["Sc", "4i", 0.1328, 0, 0.8377], ["Sc", "4i", 0.1596, 0, 0.4908], ["Pt", "4i", 0.3413, 0, 0.9066], ["Ga", "2d", 0, 0.5, 0.5], ["Ga", "4i", 0.2615, 0, 0.2669], ["Ga", "4i", 0.4639, 0, 0.7573]], "relaxed_in": "r²SCAN", "starting_structure": "a calculated one from the Alexandria database"}, "ground_state": {"method": "r²SCAN", "program": "our DFT code", "energy_above_hull_meV_per_atom": 60, "magnetic_order": "none"}, "run_times": {"this_property": ["Our DFT code, r²SCAN single point with Bader charges (12 atoms, 432 k-points): 22 s on 16 vCPUs (AMD EPYC)."]}}